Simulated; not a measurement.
{"formula": "Ti2SnC", "space_group": "P6_3/mmc", "property": "formation and cohesive energy", "units": {"formation energy": "eV per atom", "cohesive energy": "eV per atom"}, "notes": ["These energies are for 0 K, without zero-point motion, and without spin–orbit coupling unless their method names it.", "The starting structure is a calculated one from the Materials Project, with 8 atoms in the primitive cell.", "A method without structure_from relaxed the crystal itself. Its time sums all of its runs on this crystal, with any search of magnetic orders. A method with structure_from starts from that ground state, whose runs its time leaves out, and so does one with relaxed_again_from, which then relaxes the crystal by its own method. Runs on elements and free atoms, which many crystals share, are mostly left out too. Machines differ, so like runs' times can differ severalfold. K-points are counted before symmetry."], "notes_on_several_methods": [{"methods": ["r²SCAN", "r²SCAN+D3", "r²SCAN+D4", "r²SCAN, corrected for spin–orbit coupling"], "note": "r²SCAN puts grey tin, the reference for Sn, too far below white tin, so a metal's formation energy can be about 0.1 eV too high for each Sn atom."}], "calculated": {"the local density approximation": [{"method": "LDA", "program": "our DFT code", "notes": ["Its PAW files were made for PBE, and in tests two programs' LDA formation energies typically differed by 0.01 eV per atom, and by 0.02 in oxides."], "values": {"formation energy": -0.83}, "vCPU_hours": 0.083, "longest_run": "Our DFT code, LDA relaxation (8 atoms, 1,024 k-points, 4 steps): 16 s on 4 vCPUs (AMD EPYC)"}], "GGAs": [{"method": "BLYP", "program": "our DFT code", "values": {"formation energy": -0.614}, "vCPU_hours": 0.08, "longest_run": "Our DFT code, BLYP relaxation (8 atoms, 900 k-points, 5 steps): 13 s on 4 vCPUs (Intel Xeon)"}, {"method": "PBE", "program": "our DFT code", "values": {"formation energy": -0.732}, "vCPU_hours": 0.082, "longest_run": "Our DFT code, PBE relaxation (8 atoms, 1,024 k-points, 5 steps): 15 s on 4 vCPUs (Intel Xeon)"}, {"method": "PBEsol", "program": "our DFT code", "values": {"formation energy": -0.81}, "vCPU_hours": 0.082, "longest_run": "Our DFT code, PBEsol relaxation (8 atoms, 1,024 k-points, 5 steps): 17 s on 4 vCPUs (AMD EPYC)"}, {"method": "revPBE", "program": "our DFT code", "values": {"formation energy": -0.697}, "vCPU_hours": 0.09, "longest_run": "Our DFT code, revPBE relaxation (8 atoms, 1,024 k-points, 4 steps): 15 s on 4 vCPUs (Intel Xeon)"}, {"method": "RPBE", "program": "our DFT code", "values": {"formation energy": -0.684}, "vCPU_hours": 0.087, "longest_run": "Our DFT code, RPBE relaxation (8 atoms, 1,024 k-points, 4 steps): 16 s on 4 vCPUs (Intel Xeon)"}], "GGAs with dispersion forces": [{"method": "BEEF-vdW", "program": "VASP 6.6.1", "values": {"formation energy": -0.687}}, {"method": "optB86b-vdW", "program": "VASP 6.6.1", "values": {"formation energy": -0.797}}, {"method": "optB88-vdW", "program": "VASP 6.6.1", "values": {"formation energy": -0.771}}, {"method": "PBE+D3", "program": "our DFT code", "values": {"formation energy": -0.784}, "vCPU_hours": 0.076, "longest_run": "Our DFT code, PBE+D3 relaxation (8 atoms, 1,024 k-points, 5 steps): 15 s on 4 vCPUs (Intel Xeon)"}, {"method": "rev-vdW-DF2", "program": "VASP 6.6.1", "values": {"formation energy": -0.788}}, {"method": "revPBE+D3", "program": "our DFT code", "values": {"formation energy": -0.804}, "vCPU_hours": 0.081, "longest_run": "Our DFT code, revPBE+D3 relaxation (8 atoms, 1,024 k-points, 4 steps): 12 s on 4 vCPUs (Intel Xeon)"}, {"method": "rVV10", "program": "VASP 6.6.1", "values": {"formation energy": -0.661}}, {"method": "vdW-DF-cx", "program": "VASP 6.6.1", "values": {"formation energy": -0.822}}, {"method": "vdW-DF2", "program": "VASP 6.6.1", "values": {"formation energy": -0.543}}, {"method": "vdW-DF3-opt2", "program": "VASP 6.6.1", "values": {"formation energy": -0.79}}], "meta-GGAs": [{"method": "LAK", "program": "VASP 6.6.1", "values": {"formation energy": -0.648}, "notes_on_the_results": {"notes": ["Its formation energy is from ω-Ti (space group P6/mmm, ferrimagnetic in LAK, unlike the real metal; LAK puts this form 16 meV per atom lower than hcp Ti), grey Sn (space group Fd-3m) and graphite (space group P6_3/mmc)."]}}, {"method": "MS2", "program": "VASP 6.6.1", "values": {"formation energy": -0.801}}, {"method": "OFR2", "program": "VASP 6.6.1", "notes": ["In our tests this functional took one or more elements, which it isn't run on, to energies that seem too low by over 0.1 eV per atom. A compound could do the same."], "values": {"formation energy": -0.82}}, {"method": "r²SCAN", "program": "our DFT code", "values": {"formation energy": -0.801, "cohesive energy": 5.86}, "vCPU_hours": 0.13, "longest_run": "Our DFT code, r²SCAN relaxation (8 atoms, 432 k-points, 7 steps): 38 s on 4 vCPUs (AMD EPYC 7R43)", "notes_on_the_results": {"notes": ["Its formation energy is from ω-Ti (space group P6/mmm, lower in r²SCAN than its usual form), grey Sn (space group Fd-3m) and graphite (space group P6_3/mmc)."]}}, {"method": "r²SCAN", "program": "VASP 6.6.1", "values": {"formation energy": -0.798, "cohesive energy": 5.84}, "notes_on_the_results": {"notes": ["Its formation energy is from ω-Ti (space group P6/mmm, lower in r²SCAN than its usual form), grey Sn (space group Fd-3m) and graphite (space group P6_3/mmc)."]}}, {"method": "r²SCAN+D3", "program": "our DFT code", "values": {"formation energy": -0.83}, "vCPU_hours": 0.1, "longest_run": "Our DFT code, r²SCAN+D3 single point with band energies (8 atoms, 441 k-points, bands at 164 k-points): 14 s on 4 vCPUs (Intel Xeon)"}, {"method": "r²SCAN+D4", "program": "our DFT code", "values": {"formation energy": -0.83}, "vCPU_hours": 0.11, "longest_run": "Our DFT code, r²SCAN+D4 single point (8 atoms, 363 k-points, spin-polarised, light settings): 14 s on 4 vCPUs (AMD EPYC)"}, {"method": "r²SCAN+rVV10", "program": "our DFT code", "values": {"formation energy": -0.838, "cohesive energy": 6.09}, "vCPU_hours": 0.16, "longest_run": "Our DFT code, r²SCAN+rVV10 single point (8 atoms, 1,024 k-points): 19 s on 4 vCPUs (AMD EPYC)", "notes_on_the_results": {"notes": ["Its formation energy is from ω-Ti (space group P6/mmm, lower in r²SCAN+rVV10 than its usual form), grey Sn (space group Fd-3m) and graphite (space group P6_3/mmc)."]}}, {"method": "SCAN", "program": "VASP 6.6.1", "values": {"formation energy": -0.827}, "notes_on_the_results": {"notes": ["Its formation energy is from ω-Ti (space group P6/mmm, ferrimagnetic in SCAN, unlike the real metal; SCAN puts this form 27 meV per atom lower than hcp Ti), grey Sn (space group Fd-3m) and graphite (space group P6_3/mmc)."]}}, {"method": "r²SCAN+rVV10, corrected for spin–orbit coupling", "program": "our DFT code", "structure_from": "r²SCAN+rVV10", "spin_orbit_shift_from": {"formation energy": "r²SCAN+rVV10+SOC in our DFT code"}, "values": {"formation energy": -0.838}, "vCPU_hours": 0.058, "longest_run": "Our DFT code, r²SCAN+rVV10+SOC single point with density of states (8 atoms, 243 k-points, 1,944-point k-mesh for the density of states): 13 s on 16 vCPUs (Intel Xeon)", "notes_on_the_results": {"notes": ["Its formation energy is from ω-Ti (space group P6/mmm, lower in r²SCAN+rVV10 than its usual form), grey Sn (space group Fd-3m) and graphite (space group P6_3/mmc)."]}}, {"method": "r²SCAN, corrected for spin–orbit coupling", "program": "our DFT code", "structure_from": "r²SCAN", "spin_orbit_shift_from": {"formation energy": "r²SCAN+SOC in our DFT code"}, "values": {"formation energy": -0.801}, "H100_GPU_hours": 0.00085, "longest_run": "Our DFT code, r²SCAN+SOC single point with density of states (8 atoms, 243 k-points, 1,944-point k-mesh for the density of states): 3 s on one H100 GPU", "notes_on_the_results": {"notes": ["Its formation energy is from ω-Ti (space group P6/mmm, lower in r²SCAN than its usual form), grey Sn (space group Fd-3m) and graphite (space group P6_3/mmc)."]}}], "hybrid functionals": [{"method": "HSE06", "program": "our DFT code", "values": {"formation energy": -0.806}, "vCPU_hours": 1.4, "longest_run": "Our DFT code, HSE06 relaxation (8 atoms, 128 k-points, 5 steps): 1.9 min on 16 vCPUs (AMD EPYC)", "notes_on_the_results": {"notes": ["Its formation energy is from ω-Ti (space group P6/mmm, ferrimagnetic in the lowest state that our search found in HSE06, unlike the real metal; HSE06 puts this form 38 meV per atom lower than hcp Ti), grey Sn (space group Fd-3m) and graphite (space group P6_3/mmc)."]}}, {"method": "HSE06+D3", "program": "our DFT code", "values": {"formation energy": -0.902}, "vCPU_hours": 2.2, "longest_run": "Our DFT code, HSE06+D3 relaxation (8 atoms, 128 k-points, 6 steps): 5.5 min on 16 vCPUs (AMD EPYC)", "notes_on_the_results": {"notes": ["Its formation energy is from ω-Ti (space group P6/mmm, ferrimagnetic in the lowest state that our search found in HSE06+D3, unlike the real metal; HSE06+D3 puts this form 37 meV per atom lower than hcp Ti), grey Sn (space group Fd-3m) and graphite (space group P6_3/mmc)."]}}, {"method": "HSEsol", "program": "our DFT code", "values": {"formation energy": -0.868}, "vCPU_hours": 1.0, "longest_run": "Our DFT code, HSEsol relaxation (8 atoms, 128 k-points, 5 steps): 79 s on 16 vCPUs (AMD EPYC)", "notes_on_the_results": {"notes": ["Its formation energy is from ω-Ti (space group P6/mmm, ferrimagnetic in the lowest state that our search found in HSEsol, unlike the real metal; HSEsol puts this form 27 meV per atom lower than hcp Ti), grey Sn (space group Fd-3m) and graphite (space group P6_3/mmc)."]}}, {"method": "r²SCAN0", "program": "our DFT code", "values": {"formation energy": -0.801}, "vCPU_hours": 2.1, "longest_run": "Our DFT code, r²SCAN0 single point (8 atoms, 128 k-points, spin-polarised): 3.6 min on 16 vCPUs (AMD EPYC)", "notes_on_the_results": {"notes": ["Its formation energy is from ω-Ti (space group P6/mmm, ferrimagnetic in the lowest state that our search found in r²SCAN0, unlike the real metal; r²SCAN0 puts this form 99 meV per atom lower than hcp Ti), grey Sn (space group Fd-3m) and graphite (space group P6_3/mmc)."]}}, {"method": "HSE06, corrected for spin–orbit coupling", "program": "our DFT code", "structure_from": "HSE06", "spin_orbit_shift_from": {"formation energy": "r²SCAN+SOC in our DFT code"}, "values": {"formation energy": -0.805}, "vCPU_hours": 0.11, "longest_run": "Our DFT code, r²SCAN+SOC single point with density of states (8 atoms, 243 k-points, 1,944-point k-mesh for the density of states): 24 s on 16 vCPUs (Intel Xeon)", "notes_on_the_results": {"notes": ["Its formation energy is from ω-Ti (space group P6/mmm, ferrimagnetic in the lowest state that our search found in HSE06, unlike the real metal; HSE06 puts this form 38 meV per atom lower than hcp Ti), grey Sn (space group Fd-3m) and graphite (space group P6_3/mmc)."]}}]}, "without_a_value": [{"methods": ["AM05 in VASP"], "why": "It ran, and gave no value of this that we count. Its report says: Elemental C couldn't be calculated in AM05, so there is no formation energy."}, {"methods": ["revTPSS in VASP"], "why": "Our set-up doesn't run it."}]}